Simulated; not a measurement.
{"material": "amorphous SiO₂/largely crystalline HfO₂ with an oxide layer of 50% Ag and 50% Ba", "family": "dipole layers between amorphous silica and largely crystalline hafnia", "design": {"dopant": "Ag", "codopant": "Ba", "share": 50}, "added_cations_1e14_per_cm2": {"Ag": 3.63, "Ba": 3.63}, "method": "Learned potentials made this structure. NEP89 quenched the two films, and PET-MAD relaxed them, and then, with every mass set to 25 u, melted the middle of the stack at 5000 K, held it at 3200 K for 4.5 ps, cooled it to 1400 K in 9 ps and then to 100 K, and relaxed it. r²SCAN at 500 eV (PAW, Γ point, dipole correction) then relaxed it for up to 12 steps, towards 0.12 eV/Å. Atoms tagged 0 stayed where the potentials put them, and those tagged 2 moved as one body. The undoped stacks' and crystalline oxides' values were calculated beforehand in the DFT code, with the same PAW files. A threshold shift is the vacuum step of a blank, which is the same stack with a layer of HfO₂, less this stack's.", "check_against_measurements": "This method missed its check: for six elements, differences between mean shifts were 0.32 V off, where 0.25 was allowed and predicting no change gives 0.44. That supports a large change's direction, and not its size. The other quantities are unchecked. No measured shift was compared for Ag. No measured shift was compared for Ba.", "limits": "There is no silicon channel, gate metal or fixed charge, and the layer was put at the interface by hand. The potentials have no explicit long-range electrostatics. PET-MAD's energies favour large dipoles more than r²SCAN's do, so it probably exaggerates differences between layers. The slab's free faces can set its gap. The melt's height is fixed by an assumed volume for each oxide, which the added thickness mostly repeats.", "note": "This is one small glass. Its step scatters from glass to glass by 0.6 to 1.2 V, depending on the layer, so only the mean of many is a prediction. A state's shares are as the DFT code divides it among the atoms, and another division would give other shares.", "zero_of_the_shifts": "The blank only adds HfO₂ to HfO₂, which should shift nothing, yet its vacuum step lies 0.26 ± 0.05 V from that of the stack with no layer, for an unknown cause. So the zero of these shifts is unsure by about that much, and those from the blank were mostly more negative than the measured ones.", "threshold_shift_of_all_cells_V": {"mean": -1.157, "standard_error": 0.089, "cells": 121, "mean_from_the_stack_with_no_layer": -0.899}, "r2SCAN": {"vacuum_step_hafnia_less_silica_eV": 0.712, "slab_gap_eV": 1.991, "highest_filled_state_shares": {"O": 0.51, "Si": 0.0, "Hf": 0.04, "Ba": 0.0, "Ag": 0.45}, "lowest_empty_state_shares": {"O": 0.45, "Si": 0.06, "Hf": 0.0, "Ba": 0.01, "Ag": 0.47}, "threshold_shift_V": -2.357, "largest_force_left_eV_per_angstrom": 0.169, "dopants": {"Ag": {"effective_coordination_number": 2.55, "oxygen_bond_angstrom": 2.252, "share_of_its_oxygens_on_Si": 0.55, "share_of_its_oxygens_on_Hf": 0.55}, "Ba": {"effective_coordination_number": 5.6, "oxygen_bond_angstrom": 2.717, "share_of_its_oxygens_on_Si": 0.5, "share_of_its_oxygens_on_Hf": 0.55}}, "Si_O_Si_bridges": 43, "oxygens_on_one_Si": 10, "O_O_bonds": 0}, "structure_from_the_learned_potentials": {"cell_angstrom": [10.5, 10.5, 29.0], "elements": "O O O O O O Si Si Si O O O Si O Si Si Si Si O O O O O Si O O O Si O O Si O O O Si O O O Si O O Si O O O O O Si Si O Si O O O O O Si O O Si O Si O Si Si Si O O Si O O O O Hf Hf O Hf Hf O O Hf O O O Hf O O O O O O O Hf O Hf O O O O O Hf Hf O O O Hf Hf Hf O Hf O Hf O O O Hf O Hf O O O O O Hf O O O O O Hf O O Hf O Hf O O O Hf O O Hf Hf O Ba Ba O O Ba Ag Ag O O O Ag Ag Ba O", "tags": "11001100000011010001100001110101101101101100000100001011100001010101011112222112122221212122212121222122211211112112121221211112221211111111221211111111111111", "positions_angstrom": [[1.379, 7.278, 15.149], [2.958, 5.901, 10.548], [2.245, 6.961, 5.906], [9.739, 0.756, 5.12], [1.517, 8.164, 11.254], [6.001, 10.331, 10.521], [4.377, 3.445, 6.688], [8.325, 4.834, 6.468], [2.793, 5.748, 6.835], [3.972, 4.904, 6.055], [1.731, 2.239, 8.758], [9.006, 8.667, 5.447], [2.873, 7.054, 14.594], [2.869, 6.814, 12.967], [6.05, 4.673, 8.696], [6.399, 0.759, 11.822], [5.438, 9.182, 6.524], [8.047, 7.608, 6.244], [8.058, 1.578, 6.89], [3.094, 2.627, 11.054], [3.444, 5.594, 15.132], [2.16, 9.079, 7.657], [0.265, 2.458, 6.696], [9.608, 6.411, 8.479], [4.755, 3.789, 8.248], [6.964, 3.889, 9.827], [4.261, 8.096, 10.312], [0.836, 9.643, 11.163], [3.973, 8.956, 5.849], [7.213, 3.822, 12.618], [6.451, 1.424, 6.768], [7.665, 1.697, 11.191], [4.094, 4.019, 13.075], [10.213, 9.863, 7.327], [9.711, 5.378, 11.387], [0.74, 5.648, 11.821], [1.187, 9.284, 5.249], [5.515, 5.988, 9.455], [3.764, 2.5, 12.56], [9.506, 5.06, 7.581], [9.375, 6.197, 10.036], [4.656, 4.679, 14.465], [5.422, 9.258, 8.167], [1.712, 4.614, 7.306], [3.032, 2.526, 6.574], [6.487, 8.022, 6.118], [5.645, 2.652, 6.056], [4.029, 6.715, 9.59], [9.346, 2.083, 6.03], [3.34, 6.514, 8.147], [2.411, 8.58, 6.121], [6.914, 4.845, 7.315], [6.874, 10.29, 12.991], [8.411, 7.38, 7.853], [0.104, 9.555, 9.678], [10.296, 9.888, 12.345], [2.559, 1.528, 9.997], [0.404, 7.352, 8.25], [8.251, 6.157, 5.531], [1.647, 2.975, 7.329], [6.047, 0.08, 5.964], [2.016, 6.645, 11.614], [5.942, 1.275, 8.301], [7.707, 3.369, 11.18], [10.173, 9.781, 5.706], [5.201, 0.055, 9.118], [8.738, 3.546, 5.546], [3.715, 0.603, 9.342], [0.667, 8.96, 8.271], [5.176, 1.706, 12.251], [8.773, 5.994, 12.564], [3.906, 8.296, 14.761], [9.533, 9.449, 15.789], [2.124, 4.445, 22.348], [9.121, 4.439, 22.354], [0.372, 0.304, 22.056], [0.377, 7.029, 23.449], [7.436, 8.441, 19.678], [7.068, 3.996, 17.923], [7.375, 5.554, 22.069], [2.998, 0.367, 18.556], [7.375, 0.305, 22.063], [5.626, 5.885, 23.88], [0.356, 3.026, 21.865], [3.873, 1.776, 23.449], [0.939, 10.064, 18.182], [2.122, 0.636, 23.866], [1.956, 4.24, 20.261], [5.62, 3.073, 23.834], [2.337, 9.703, 20.236], [2.132, 8.329, 23.812], [3.891, 8.278, 21.861], [0.368, 1.777, 23.448], [5.893, 5.713, 14.188], [3.882, 7.031, 23.449], [8.347, 6.731, 19.393], [9.128, 8.326, 23.826], [8.672, 6.558, 15.246], [2.128, 5.889, 23.872], [2.115, 3.076, 23.815], [5.627, 9.691, 22.345], [0.719, 8.529, 19.638], [9.124, 0.631, 23.874], [3.876, 0.305, 22.054], [5.632, 8.327, 23.824], [8.664, 2.919, 17.114], [9.523, 10.479, 17.714], [5.626, 4.44, 22.357], [3.954, 9.107, 18.112], [3.716, 3.362, 19.729], [1.92, 2.072, 18.952], [7.813, 5.084, 14.175], [5.618, 0.63, 23.872], [9.053, 4.253, 20.223], [2.253, 7.183, 19.571], [7.371, 1.777, 23.456], [3.934, 3.912, 17.853], [9.123, 9.69, 22.347], [2.843, 1.764, 13.65], [9.13, 5.883, 23.878], [3.881, 3.026, 21.868], [10.408, 3.915, 17.795], [3.879, 5.553, 22.064], [5.312, 2.537, 17.219], [3.844, 1.115, 16.739], [7.067, 1.572, 16.793], [5.47, 4.345, 20.264], [9.114, 3.074, 23.832], [7.369, 3.024, 21.871], [2.125, 9.695, 22.341], [9.308, 9.386, 20.111], [0.373, 5.552, 22.063], [4.15, 7.979, 19.745], [4.578, 1.625, 19.12], [0.171, 3.064, 19.66], [9.344, 1.71, 18.853], [5.104, 3.492, 15.441], [5.808, 6.91, 19.346], [7.237, 5.132, 19.57], [7.761, 9.421, 17.96], [0.371, 8.276, 21.863], [7.379, 7.031, 23.456], [10.122, 7.634, 16.04], [7.381, 8.275, 21.866], [5.779, 9.567, 16.392], [9.067, 0.968, 14.038], [10.425, 7.677, 17.948], [9.925, 1.466, 16.358], [1.956, 2.993, 16.189], [1.047, 5.672, 18.486], [8.733, 0.517, 9.371], [5.643, 9.364, 20.265], [1.728, 0.474, 10.93], [8.598, 3.622, 15.204], [9.396, 8.045, 12.885], [3.223, 10.276, 14.227], [5.506, 7.951, 12.388], [9.306, 3.821, 11.11]]}, "structure_after_r2SCAN": {"cell_angstrom": [10.5, 10.5, 29.0], "elements": "O O O O O O Si Si Si O O O Si O Si Si Si Si O O O O O Si O O O Si O O Si O O O Si O O O Si O O Si O O O O O Si Si O Si O O O O O Si O O Si O Si O Si Si Si O O Si O O O O Hf Hf O Hf Hf O O Hf O O O Hf O O O O O O O Hf O Hf O O O O O Hf Hf O O O Hf Hf Hf O Hf O Hf O O O Hf O Hf O O O O O Hf O O O O O Hf O O Hf O Hf O O O Hf O O Hf Hf O Ba Ba O O Ba Ag Ag O O O Ag Ag Ba O", "tags": "11001100000011010001100001110101101101101100000100001011100001010101011112222112122221212122212121222122211211112112121221211112221211111111221211111111111111", "positions_angstrom": [[1.406, 7.13, 15.122], [2.978, 5.953, 10.55], [2.245, 6.961, 5.906], [9.739, 0.756, 5.12], [1.531, 8.202, 11.304], [6.025, 10.378, 10.527], [4.377, 3.445, 6.688], [8.325, 4.834, 6.468], [2.793, 5.748, 6.835], [3.972, 4.904, 6.055], [1.731, 2.239, 8.758], [9.006, 8.667, 5.447], [2.927, 7.092, 14.584], [2.897, 6.821, 12.96], [6.05, 4.673, 8.696], [6.425, 0.838, 11.818], [5.438, 9.182, 6.524], [8.047, 7.608, 6.244], [8.058, 1.578, 6.89], [3.089, 2.683, 11.034], [3.68, 5.698, 15.085], [2.16, 9.079, 7.657], [0.265, 2.458, 6.696], [9.608, 6.411, 8.479], [4.755, 3.789, 8.248], [6.971, 3.92, 9.821], [4.235, 8.17, 10.215], [0.833, 9.659, 11.171], [3.973, 8.956, 5.849], [7.243, 3.85, 12.628], [6.451, 1.424, 6.768], [7.668, 1.768, 11.169], [4.136, 4.03, 13.124], [10.213, 9.863, 7.327], [9.708, 5.438, 11.416], [0.756, 5.671, 11.799], [1.187, 9.284, 5.249], [5.513, 6.006, 9.421], [3.776, 2.551, 12.532], [9.506, 5.06, 7.581], [9.373, 6.229, 10.036], [4.898, 4.955, 14.242], [5.422, 9.258, 8.167], [1.712, 4.614, 7.306], [3.032, 2.526, 6.574], [6.487, 8.022, 6.118], [5.645, 2.652, 6.056], [4.04, 6.746, 9.579], [9.346, 2.083, 6.03], [3.34, 6.514, 8.147], [2.411, 8.58, 6.121], [6.914, 4.845, 7.315], [6.92, 10.41, 13.009], [8.411, 7.38, 7.853], [0.148, 9.555, 9.668], [10.183, 9.945, 12.217], [2.565, 1.548, 10.008], [0.404, 7.352, 8.25], [8.251, 6.157, 5.531], [1.647, 2.975, 7.329], [6.047, 0.08, 5.964], [2.024, 6.673, 11.626], [5.942, 1.275, 8.301], [7.728, 3.443, 11.183], [10.173, 9.781, 5.706], [5.204, 0.058, 9.125], [8.738, 3.546, 5.546], [3.725, 0.626, 9.354], [0.667, 8.96, 8.271], [5.172, 1.754, 12.204], [8.78, 6.04, 12.577], [3.863, 8.398, 14.731], [9.871, 9.578, 15.386], [2.668, 4.755, 21.982], [9.666, 4.749, 21.988], [0.917, 0.614, 21.691], [0.922, 7.338, 23.084], [7.95, 8.707, 19.321], [7.591, 4.171, 17.638], [7.92, 5.864, 21.704], [3.565, 0.657, 18.177], [7.92, 0.615, 21.698], [6.171, 6.195, 23.515], [0.901, 3.335, 21.5], [4.418, 2.086, 23.084], [1.572, 10.427, 17.811], [2.667, 0.946, 23.501], [2.492, 4.563, 19.881], [6.165, 3.383, 23.468], [2.926, 10.023, 19.875], [2.677, 8.638, 23.447], [4.436, 8.588, 21.495], [0.913, 2.087, 23.083], [5.906, 6.078, 13.66], [4.427, 7.341, 23.083], [8.812, 6.984, 18.815], [9.672, 8.636, 23.461], [8.506, 6.819, 15.173], [2.673, 6.199, 23.507], [2.66, 3.385, 23.45], [6.172, 10.0, 21.979], [1.29, 8.896, 19.315], [9.668, 0.94, 23.508], [4.421, 0.615, 21.689], [6.177, 8.637, 23.458], [9.178, 3.097, 16.863], [10.084, 10.624, 17.398], [6.171, 4.75, 21.991], [4.52, 9.418, 17.743], [4.245, 3.674, 19.363], [2.488, 2.375, 18.638], [7.786, 5.164, 14.204], [6.163, 0.94, 23.506], [9.61, 4.548, 19.861], [2.731, 7.516, 19.133], [7.916, 2.087, 23.09], [4.475, 4.178, 17.466], [9.668, 10.0, 21.981], [2.829, 1.815, 13.588], [9.675, 6.193, 23.512], [4.426, 3.336, 21.502], [10.903, 4.185, 17.48], [4.424, 5.862, 21.699], [5.851, 2.799, 16.911], [4.398, 1.433, 16.339], [7.564, 1.808, 16.351], [5.991, 4.646, 19.897], [9.659, 3.384, 23.466], [7.914, 3.333, 21.505], [2.67, 10.004, 21.975], [9.821, 9.688, 19.747], [0.918, 5.861, 21.698], [4.684, 8.296, 19.397], [5.16, 1.94, 18.736], [0.73, 3.314, 19.345], [9.924, 1.918, 18.526], [5.935, 4.065, 15.134], [6.305, 7.197, 19.06], [7.786, 5.375, 19.242], [8.232, 9.679, 17.595], [0.916, 8.586, 21.498], [7.924, 7.34, 23.09], [10.159, 7.756, 15.897], [7.926, 8.585, 21.5], [6.293, 9.796, 15.978], [9.256, 1.28, 13.864], [10.766, 8.311, 17.644], [10.41, 1.636, 16.036], [2.316, 3.236, 15.917], [1.42, 6.026, 18.17], [8.831, 0.46, 9.698], [6.176, 9.67, 19.884], [1.741, 0.488, 10.937], [9.074, 3.889, 14.98], [9.16, 8.221, 13.06], [3.197, 10.365, 14.298], [5.399, 8.19, 12.365], [9.325, 3.872, 11.094]]}, "run_times": ["melt and quench of 2 cells with the learned potential PET-MAD, 64 runs (158 atoms): 1,926 to 5,491 s each on 4 vCPUs (AMD EPYC, Intel Xeon).", "r²SCAN relaxation, 122 runs (158 atoms): 113 to 1,238 s each on 16 vCPUs (AMD EPYC, Intel Xeon).", "HSE06 single point, 3 runs (158 atoms): 436 to 869 s each on 16 vCPUs (AMD EPYC, Intel Xeon)."]}